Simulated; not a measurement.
{"formula": "La2RhAl7", "space_group": "P-4m2", "property": "Bader charges", "method": {"name": "r²SCAN, with Bader's analysis of the density", "program": "our DFT code", "known_error": "In our tests on over 100 crystals, our DFT code's and VASP's mean charges of an element differed by 0.01 e in the median, and by about 0.3 e at most, in perchlorates, where our DFT code's match a calculation with all the electrons."}, "notes": ["Sites are numbered by element in the order of the structure's list, and are given only where an element's atoms differ by 0.05 e or more.", "A Bader charge is not an oxidation state: in a salt it's usually smaller, and in an alloy it also counts how the atoms share the space.", "Our own script averages the atoms' charges, and gives any maximum of the density on a bond between two like atoms of a non-metal or metalloid to those atoms.", "Electrons between the atoms, as in an electride, count as an atom's unless the density has a maximum there."], "values": {"mean_charges_e": {"La": 1.37, "Rh": -2.27, "Al": -0.07}, "charges_of_unlike_sites_e": {"Al1": 0.37, "Al2": -0.14, "Al3": -0.1, "Al4": -0.83, "Al5": 0.53}, "mean_basin_volumes_Å3": {"La": 23.2, "Rh": 28.8, "Al": 18.4}}, "structure": {"cell": {"a": 4.29, "c": 11.091}, "sites": [["La", "2g", 0, 0.5, 0.2494], ["Rh", "1a", 0, 0, 0], ["Al", "1b", 0.5, 0.5, 0], ["Al", "1c", 0.5, 0.5, 0.5], ["Al", "1d", 0, 0, 0.5], ["Al", "2g", 0, 0.5, 0.6419], ["Al", "2g", 0, 0.5, 0.8776]], "relaxed_in": "r²SCAN", "starting_structure": "a calculated one from the Alexandria database"}, "ground_state": {"method": "r²SCAN", "program": "our DFT code", "energy_above_hull_meV_per_atom": 97, "magnetic_order": "none"}, "run_times": {"this_property": ["Our DFT code, r²SCAN single point with Bader charges (10 atoms, 432 k-points): 26 s on 4 vCPUs (AMD EPYC)."]}}